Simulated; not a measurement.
{"formula": "KTi2F7", "space_group": "P2/m", "property": "altermagnetism and spin splitting", "method": {"name": "r²SCAN+U (U = 1.4 eV on Ti)", "program": "dft", "known_error": "Its classing of a given order agreed with a second analysis for all 137 antiferromagnets in our tests, so it is as sure as the calculated order and structure."}, "notes": ["In the calculated order, spins are opposed in all of the Ti–Ti pairs at 3.40 Å and in none at 3.42 Å. The real crystal's pattern can be another.", "The remaining notes are on the crystal's structure and ground state.", "In our tests on five chlorides and bromides, the gap in r²SCAN with a U was up to 1.5 eV too narrow. We have tested no fluoride, whose gap may be several eV too narrow.", "r²SCAN+U can choose the wrong magnetic order, or give one to a crystal that really has none.", "A U can give moments to a compound with one d electron that really has none, as it does the metal SrVO₃, and VO₂, whose ions really pair.", "With a U, an order of the d orbitals can distort a crystal far more than it really does."], "structure": {"cell": {"a": 6.02, "b": 4.002, "c": 6.183, "beta": 116.64}, "sites": [["K", "1a", 0, 0, 0], ["Ti", "2n", 0.3085, 0.5, 0.6955], ["F", "1h", 0.5, 0.5, 0.5], ["F", "2m", 0.2975, 0, 0.6996], ["F", "2n", 0.0339, 0.5, 0.3296], ["F", "2n", 0.3374, 0.5, 0.0549]], "relaxed_in": "r²SCAN+U (U = 1.4 eV on Ti)", "starting_structure": "a calculated one from the Materials Project"}, "values": {"is_altermagnet": false, "largest_spin_moment_within_a_sphere_μB": 0.73}, "ground_state": {"method": "r²SCAN+U", "program": "dft", "energy_above_hull_meV_per_atom": 3, "magnetic_order": "antiferromagnetic"}, "notes_on_the_results": {"notes": ["It isn't an altermagnet, since a translation takes one spin's atoms to the other's, which makes the two spins' bands the same at every k-point. None of the orders that were searched is one.", "The remaining notes are on the crystal's structure and ground state.", "The crystal's relaxation began in space group Cmmm with 10 atoms in the primitive cell, and didn't keep that symmetry."]}}